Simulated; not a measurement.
{"material": "ZrBi on Si(110)", "family": "metallic compounds on silicon and germanium", "design": {"semiconductor": "Si", "face": "(110)", "contact": "ZrBi"}, "name": "ZrBi on Si(110)", "semiconductor": "Si", "semiconductor_face": "(110)", "contact": "ZrBi", "contact_structure": "relaxed from COD 8100032", "contact_space_group": "Cmcm", "spin": "none, so any magnetic order is left out", "terminating_element": null, "segregated_element": null, "method": "Periodic cells of alternating semiconductor and contact, each with two interfaces and its own orientation of the contact, which takes the strain. The learned potential PET-MAD chose each cell's endings and arrangement. Our DFT code then relaxed all but the semiconductor's middle in r²SCAN (PAW, 480 eV). A barrier joins r²SCAN's Fermi level to the bulk's HSE06 band edges through the electrostatic potential in that middle, with spin–orbit coupling in the valence edge. It and the interface energy are means of the cell's two interfaces. The interface energy is against the bulk semiconductor and the strained contact, whose strain energy is the learned potential's, at the chemical potentials given, which are in the middle of any range that is left free, and against the pure element for any added atoms. That with no reservoir has each cell at the potentials that favour it least, of those that the two crystals allow. A relaxation has settled once its forces are under 0.12 eV/Å and the next step promises under 0.03 eV, or once they are under 0.35 eV/Å and two steps have gained under 0.03 eV.", "check_against_measurements": {"summary": "This method failed its comparison with measurements on such contacts. Against published barriers of 12 compound contacts on Si and Ge, half of them sputtered nitrides and most with one reading, it was 0.30 eV off (root mean square). The difference between two contacts was 0.36 eV off, which is worse than the 0.26 eV of predicting none, and had the right sign in only 7 of 18 pairs that differ by 0.2 eV or more. Three of the nitrides, including the worst miss, had an amorphous layer at the interface, which the calculation lacks, but it fails without them too. SiGe and interface energies are unchecked. So these values are this method's, and aren't known to be a real contact's.", "properties": {}}, "notes": ["every interface is clean and at 0 K; the search lets the outer 3 to 4 Å of each crystal mix, which for a reactive metal can take up most or all of the contact, as that may be only 11 Å thick", "the search is short and can miss the lowest arrangement, and the barriers have no image lowering or band bending", "the k-mesh is shifted to leave out the zone's centre, so states at a band's very edge aren't sampled; a negative barrier means that the Fermi level lies in the band, and its size is rough", "VASP supplied the band edges' small steps from the k-mesh to the true extrema, and the spin–orbit shift"], "caution": "Some of these results are doubtful; see the notes after them.", "electron_barrier_eV": 0.41, "hole_barrier_eV": 0.7, "hse06_band_gap_eV": 1.12, "interface_energy_J_per_m2": 0.11, "interface_energy_with_no_reservoir_J_per_m2": 0.62, "values_are": "means over the cells", "cells_without_a_result": 0, "barrier_standard_error_eV": 0.14, "barrier_standard_error_is": "from these cells' scatter", "chemical_potentials_against_the_elements_eV": {"Si": 0.0, "Zr": -0.48, "Bi": -0.48}, "cells": [{"contact_face": "(001)", "contact_strains_percent": [0.4, -1.1], "area_angstrom2": 83.7, "formula": "Bi28Si102Zr38", "electron_barrier_eV": 0.27, "hole_barrier_eV": 0.85, "interface_energy_J_per_m2": 0.11, "rough_electron_barriers_at_the_semiconductors_upper_and_lower_faces_from_the_field_in_its_middle_eV": [0.56, -0.02], "depth_of_the_deepest_atom_whose_bonding_differs_from_the_bulks_angstrom": 3.8, "k_mesh": [4, 4, 1], "largest_force_eV_per_angstrom": 0.103, "relaxation_settled": true, "thickest_mixed_layer_angstrom": 3.3, "contact_atoms": 66, "contact_atoms_over_3.6_angstrom_from_the_semiconductors": 39, "structure_from_the_learned_potential": {"lattice_angstrom": [[7.693, 0.0, 0.0], [0.0, 10.879, 0.0], [-3.845, 1.709, 43.068]], "species": ["Bi", "Bi", "Bi", "Bi", "Zr", "Zr", "Zr", "Zr", "Si", "Si", "Si", "Zr", "Zr", "Si", "Zr", "Zr", "Si", "Si", "Zr", "Si", "Zr", "Si", "Si", "Si", "Si", "Si", "Si", "Si", "Si", "Si", "Si", "Si", "Si", "Si", "Si", "Si", "Si", "Si", "Si", "Si", "Si", "Si", "Si", "Si", "Si", "Si", "Si", "Si", "Si", "Si", "Si", "Si", "Si", "Si", "Si", "Si", "Si", "Si", "Si", "Si", "Si", "Si", "Si", "Si", "Si", "Si", "Si", "Si", "Si", "Si", "Si", "Si", "Si", "Si", "Si", "Si", "Si", "Si", "Si", "Si", "Si", "Si", "Si", "Si", "Si", "Si", "Si", "Si", "Si", "Si", "Si", "Si", "Si", "Si", "Si", "Si", "Si", "Si", "Si", "Si", "Si", "Si", "Si", "Si", "Si", "Si", "Si", "Si", "Si", "Si", "Si", "Si", "Si", "Si", "Zr", "Zr", "Si", "Si", "Zr", "Zr", "Zr", "Zr", "Zr", "Zr", "Bi", "Bi", "Bi", "Bi", "Zr", "Zr", "Zr", "Zr", "Bi", "Bi", "Bi", "Bi", "Bi", "Bi", "Bi", "Bi", "Zr", "Zr", "Zr", "Zr", "Zr", "Zr", "Zr", "Zr", "Bi", "Bi", "Bi", "Bi", "Zr", "Zr", "Zr", "Zr", "Bi", "Bi", "Bi", "Bi", "Bi", "Bi", "Bi", "Bi", "Zr", "Zr", "Zr", "Zr"], "cartesian_positions_angstrom": [[5.834, 10.078, -14.753], [1.852, 10.012, -14.742], [0.027, 4.863, -14.226], [3.819, 4.899, -14.129], [1.954, 2.48, -14.172], [5.745, 2.507, -14.162], [7.616, 7.869, -13.755], [3.895, 7.97, -13.735], [3.856, 0.878, -13.368], [7.688, 1.118, -13.095], [1.894, 8.022, -11.987], [5.839, 5.336, -11.918], [1.852, 5.421, -11.802], [5.779, 7.955, -11.803], [1.928, 10.696, -11.769], [5.773, 10.657, -11.759], [1.158, 2.748, -11.478], [6.538, 2.718, -11.457], [3.845, 2.692, -11.373], [3.838, 8.906, -10.918], [0.091, 8.129, -10.1], [7.698, 5.291, -9.798], [3.83, 5.102, -9.825], [2.66, 7.173, -9.792], [7.703, 10.872, -9.669], [5.685, 6.586, -9.554], [3.837, 0.091, -9.616], [1.876, 1.498, -9.553], [5.813, 1.472, -9.546], [7.68, 4.112, -7.744], [5.732, 8.143, -7.742], [1.979, 8.159, -7.739], [3.833, 4.082, -7.702], [7.699, 9.518, -7.707], [3.85, 9.604, -7.681], [5.769, 2.76, -7.61], [1.903, 2.76, -7.602], [5.776, 6.804, -5.779], [5.782, 1.351, -5.746], [1.922, 6.801, -5.792], [1.925, 1.344, -5.747], [0.007, -0.015, -5.765], [0.0, 5.446, -5.795], [3.86, 0.017, -5.741], [3.848, 5.453, -5.781], [0.0, 9.519, -3.846], [0.0, 4.08, -3.846], [3.846, 9.519, -3.846], [3.846, 4.08, -3.846], [1.923, 2.72, -3.846], [1.923, 8.159, -3.846], [5.77, 2.72, -3.846], [5.77, 8.159, -3.846], [1.923, 1.36, -1.923], [1.923, 6.8, -1.923], [5.77, 1.36, -1.923], [5.77, 6.8, -1.923], [3.846, 5.44, -1.923], [3.846, 0.0, -1.923], [0.0, 5.44, -1.923], [0.0, 0.0, -1.923], [3.846, 4.08, 0.0], [3.846, 9.519, 0.0], [0.0, 4.08, 0.0], [0.0, 9.519, 0.0], [5.77, 8.159, 0.0], [5.77, 2.72, 0.0], [1.923, 8.159, 0.0], [1.923, 2.72, 0.0], [5.77, 6.8, 1.923], [5.77, 1.36, 1.923], [1.923, 6.8, 1.923], [1.923, 1.36, 1.923], [0.0, 0.0, 1.923], [0.0, 5.44, 1.923], [3.846, 0.0, 1.923], [3.846, 5.44, 1.923], [0.0, 9.519, 3.846], [0.0, 4.08, 3.846], [3.846, 9.519, 3.846], [3.846, 4.08, 3.846], [1.923, 2.72, 3.846], [1.923, 8.159, 3.846], [5.77, 2.72, 3.846], [5.77, 8.159, 3.846], [1.919, 1.382, 5.797], [1.921, 6.788, 5.762], [5.767, 1.372, 5.772], [5.766, 6.777, 5.76], [3.838, 5.416, 5.799], [3.841, 0.026, 5.741], [0.001, 5.417, 5.799], [-0.002, 0.024, 5.741], [3.852, 9.494, 7.609], [7.678, 9.491, 7.609], [5.761, 2.734, 7.699], [1.918, 8.15, 7.682], [5.763, 8.122, 7.691], [3.83, 4.076, 7.757], [0.0, 4.076, 7.756], [1.915, 2.711, 7.761], [0.037, 10.826, 9.528], [3.803, 10.825, 9.53], [5.766, 1.362, 9.622], [1.915, 6.861, 9.633], [5.76, 6.828, 9.651], [0.001, 5.457, 9.683], [3.829, 5.454, 9.685], [1.919, 1.418, 9.758], [-0.003, 9.129, 11.189], [3.843, 9.127, 11.192], [5.768, 3.213, 11.211], [3.726, 4.26, 11.765], [0.104, 4.286, 11.777], [0.012, 1.344, 11.942], [3.827, 1.339, 11.943], [5.767, 10.196, 12.273], [1.919, 10.172, 12.274], [1.918, 7.48, 12.265], [5.775, 7.497, 12.271], [5.766, 4.134, 13.814], [1.922, 4.14, 13.831], [3.84, 9.62, 14.178], [-0.002, 9.618, 14.177], [3.845, 6.496, 14.399], [1.92, 1.19, 14.433], [-0.002, 6.495, 14.409], [5.767, 1.147, 14.498], [3.84, 2.353, 16.404], [-0.002, 2.354, 16.404], [5.764, 7.762, 16.392], [1.922, 7.76, 16.39], [3.838, 10.092, 17.149], [-0.001, 10.091, 17.148], [5.765, 4.655, 16.982], [1.921, 4.659, 16.985], [3.843, 7.06, 18.696], [-0.003, 7.061, 18.692], [5.766, 1.633, 18.659], [1.919, 1.633, 18.662], [3.845, 3.971, 19.419], [-0.002, 3.972, 19.417], [5.768, 9.397, 19.49], [1.921, 9.394, 19.497], [3.843, 7.458, 21.592], [-0.001, 7.456, 21.588], [5.771, 2.026, 21.522], [1.918, 2.024, 21.526], [3.847, 10.554, 21.566], [-0.003, 10.551, 21.567], [5.768, 5.11, 21.516], [1.922, 5.109, 21.516], [3.844, 3.962, 23.593], [0.0, 3.959, 23.586], [5.766, 9.369, 23.638], [1.924, 9.371, 23.623], [3.84, 7.05, 24.486], [0.01, 7.062, 24.474], [5.773, 1.61, 24.382], [1.918, 1.613, 24.389], [3.835, 10.0, 26.025], [0.005, 10.019, 26.022], [5.787, 4.687, 25.934], [1.904, 4.678, 25.947], [3.862, 2.414, 26.608], [-0.013, 2.347, 26.676], [5.79, 7.726, 26.801], [1.903, 7.722, 26.835]]}, "structure_relaxed_in_r2scan": {"lattice_angstrom": [[7.693, 0.0, 0.0], [0.0, 10.879, 0.0], [-3.85, 1.827, 43.062]], "species": ["Bi", "Bi", "Bi", "Bi", "Zr", "Zr", "Zr", "Zr", "Si", "Si", "Si", "Zr", "Zr", "Si", "Zr", "Zr", "Si", "Si", "Zr", "Si", "Zr", "Si", "Si", "Si", "Si", "Si", "Si", "Si", "Si", "Si", "Si", "Si", "Si", "Si", "Si", "Si", "Si", "Si", "Si", "Si", "Si", "Si", "Si", "Si", "Si", "Si", "Si", "Si", "Si", "Si", "Si", "Si", "Si", "Si", "Si", "Si", "Si", "Si", "Si", "Si", "Si", "Si", "Si", "Si", "Si", "Si", "Si", "Si", "Si", "Si", "Si", "Si", "Si", "Si", "Si", "Si", "Si", "Si", "Si", "Si", "Si", "Si", "Si", "Si", "Si", "Si", "Si", "Si", "Si", "Si", "Si", "Si", "Si", "Si", "Si", "Si", "Si", "Si", "Si", "Si", "Si", "Si", "Si", "Si", "Si", "Si", "Si", "Si", "Si", "Si", "Si", "Si", "Si", "Si", "Zr", "Zr", "Si", "Si", "Zr", "Zr", "Zr", "Zr", "Zr", "Zr", "Bi", "Bi", "Bi", "Bi", "Zr", "Zr", "Zr", "Zr", "Bi", "Bi", "Bi", "Bi", "Bi", "Bi", "Bi", "Bi", "Zr", "Zr", "Zr", "Zr", "Zr", "Zr", "Zr", "Zr", "Bi", "Bi", "Bi", "Bi", "Zr", "Zr", "Zr", "Zr", "Bi", "Bi", "Bi", "Bi", "Bi", "Bi", "Bi", "Bi", "Zr", "Zr", "Zr", "Zr"], "cartesian_positions_angstrom": [[5.842, 10.08, -14.718], [1.87, 10.025, -14.716], [0.009, 4.815, -14.238], [3.841, 4.857, -14.115], [1.943, 2.422, -14.208], [5.728, 2.435, -14.221], [7.616, 7.827, -13.746], [3.916, 7.945, -13.734], [3.841, 0.789, -13.398], [7.684, 1.082, -13.077], [1.903, 8.005, -11.989], [5.888, 5.273, -11.888], [1.815, 5.387, -11.823], [5.773, 7.911, -11.791], [1.943, 10.701, -11.724], [5.744, 10.656, -11.721], [1.113, 2.746, -11.542], [6.485, 2.626, -11.538], [3.804, 2.688, -11.472], [3.831, 8.856, -10.862], [0.09, 8.144, -10.086], [7.69, 5.375, -9.748], [3.839, 5.044, -9.875], [2.628, 7.115, -9.798], [7.698, 10.864, -9.664], [5.62, 6.677, -9.607], [3.829, 0.108, -9.654], [1.876, 1.544, -9.582], [5.78, 1.498, -9.556], [7.698, 4.132, -7.734], [5.738, 8.165, -7.748], [1.982, 8.166, -7.739], [3.849, 4.088, -7.707], [7.706, 9.555, -7.694], [3.854, 9.617, -7.71], [5.789, 2.766, -7.615], [1.912, 2.765, -7.612], [5.78, 6.818, -5.793], [5.78, 1.359, -5.752], [1.93, 6.812, -5.795], [1.928, 1.353, -5.753], [0.005, -0.003, -5.75], [0.007, 5.452, -5.789], [3.859, 0.012, -5.75], [3.855, 5.457, -5.783], [0.0, 9.519, -3.846], [0.0, 4.08, -3.846], [3.846, 9.519, -3.846], [3.846, 4.08, -3.846], [1.923, 2.72, -3.846], [1.923, 8.159, -3.846], [5.77, 2.72, -3.846], [5.77, 8.159, -3.846], [1.923, 1.36, -1.923], [1.923, 6.8, -1.923], [5.77, 1.36, -1.923], [5.77, 6.8, -1.923], [3.846, 5.44, -1.923], [3.846, 0.0, -1.923], [0.0, 5.44, -1.923], [0.0, 0.0, -1.923], [3.846, 4.08, 0.0], [3.846, 9.519, 0.0], [0.0, 4.08, 0.0], [0.0, 9.519, 0.0], [5.77, 8.159, 0.0], [5.77, 2.72, 0.0], [1.923, 8.159, 0.0], [1.923, 2.72, 0.0], [5.77, 6.8, 1.923], [5.77, 1.36, 1.923], [1.923, 6.8, 1.923], [1.923, 1.36, 1.923], [0.0, 0.0, 1.923], [0.0, 5.44, 1.923], [3.846, 0.0, 1.923], [3.846, 5.44, 1.923], [0.0, 9.519, 3.846], [0.0, 4.08, 3.846], [3.846, 9.519, 3.846], [3.846, 4.08, 3.846], [1.923, 2.72, 3.846], [1.923, 8.159, 3.846], [5.77, 2.72, 3.846], [5.77, 8.159, 3.846], [1.921, 1.382, 5.801], [1.922, 6.795, 5.777], [5.768, 1.366, 5.768], [5.768, 6.781, 5.766], [3.841, 5.418, 5.796], [3.84, 0.024, 5.741], [0.002, 5.419, 5.796], [0.003, 0.023, 5.741], [3.853, 9.502, 7.616], [7.681, 9.501, 7.616], [5.767, 2.715, 7.696], [1.921, 8.147, 7.715], [5.766, 8.135, 7.693], [3.836, 4.064, 7.738], [0.005, 4.064, 7.738], [1.921, 2.691, 7.777], [0.04, 10.822, 9.55], [3.802, 10.821, 9.55], [5.767, 1.374, 9.652], [1.918, 6.863, 9.674], [5.765, 6.842, 9.638], [0.002, 5.464, 9.637], [3.834, 5.464, 9.637], [1.921, 1.408, 9.792], [0.006, 9.141, 11.251], [3.838, 9.142, 11.253], [5.768, 3.226, 11.174], [3.774, 4.386, 11.772], [0.064, 4.399, 11.779], [-0.004, 1.371, 11.943], [3.844, 1.369, 11.94], [5.769, 10.204, 12.338], [1.921, 10.202, 12.331], [1.922, 7.521, 12.331], [5.772, 7.472, 12.272], [5.767, 4.178, 13.76], [1.923, 4.191, 13.818], [3.837, 9.671, 14.253], [0.007, 9.671, 14.253], [3.851, 6.553, 14.444], [1.922, 1.246, 14.393], [-0.005, 6.552, 14.445], [5.768, 1.18, 14.475], [3.847, 2.339, 16.362], [-0.004, 2.338, 16.362], [5.769, 7.792, 16.41], [1.922, 7.794, 16.405], [3.843, 10.091, 17.201], [0.001, 10.091, 17.201], [5.768, 4.642, 16.981], [1.922, 4.643, 16.994], [3.843, 7.04, 18.685], [0.001, 7.038, 18.684], [5.768, 1.609, 18.627], [1.922, 1.607, 18.61], [3.844, 3.922, 19.408], [-0.0, 3.922, 19.41], [5.769, 9.349, 19.525], [1.922, 9.346, 19.528], [3.849, 7.414, 21.58], [-0.004, 7.412, 21.578], [5.767, 1.97, 21.487], [1.921, 1.97, 21.472], [3.845, 10.497, 21.567], [-0.002, 10.495, 21.567], [5.766, 5.057, 21.499], [1.923, 5.057, 21.501], [3.845, 3.925, 23.559], [-0.001, 3.924, 23.55], [5.77, 9.36, 23.655], [1.922, 9.361, 23.654], [3.843, 7.056, 24.485], [-0.0, 7.059, 24.473], [5.776, 1.603, 24.352], [1.919, 1.603, 24.35], [3.845, 10.04, 26.046], [0.004, 10.043, 26.038], [5.781, 4.698, 25.896], [1.91, 4.693, 25.893], [3.854, 2.423, 26.548], [-0.004, 2.374, 26.606], [5.782, 7.74, 26.804], [1.902, 7.741, 26.812]]}}, {"contact_face": "(001)", "contact_strains_percent": [5.4, -5.8], "area_angstrom2": 83.7, "formula": "Bi28Si103Zr40", "electron_barrier_eV": 0.56, "hole_barrier_eV": 0.56, "interface_energy_J_per_m2": 0.1, "k_mesh": [6, 2, 1], "largest_force_eV_per_angstrom": 0.063, "relaxation_settled": true, "thickest_mixed_layer_angstrom": 2.1, "contact_atoms": 68, "contact_atoms_over_3.6_angstrom_from_the_semiconductors": 41, "structure_from_the_learned_potential": {"lattice_angstrom": [[0.0, 5.44, 0.0], [-15.386, 0.0, 0.0], [-4.089, 0.72, 44.016]], "species": ["Bi", "Bi", "Bi", "Bi", "Zr", "Zr", "Zr", "Zr", "Zr", "Si", "Zr", "Si", "Zr", "Si", "Zr", "Zr", "Si", "Si", "Zr", "Si", "Si", "Si", "Si", "Si", "Si", "Si", "Si", "Si", "Si", "Si", "Si", "Si", "Si", "Si", "Si", "Si", "Si", "Si", "Si", "Si", "Si", "Si", "Si", "Si", "Si", "Si", "Si", "Si", "Si", "Si", "Si", "Si", "Si", "Si", "Si", "Si", "Si", "Si", "Si", "Si", "Si", "Si", "Si", "Si", "Si", "Si", "Si", "Si", "Si", "Si", "Si", "Si", "Si", "Si", "Si", "Si", "Si", "Si", "Si", "Si", "Si", "Si", "Si", "Si", "Si", "Si", "Si", "Si", "Si", "Si", "Si", "Si", "Si", "Si", "Si", "Si", "Si", "Si", "Si", "Si", "Si", "Si", "Si", "Si", "Si", "Si", "Si", "Si", "Si", "Si", "Zr", "Si", "Zr", "Si", "Si", "Si", "Si", "Zr", "Si", "Zr", "Zr", "Zr", "Si", "Zr", "Zr", "Zr", "Zr", "Bi", "Bi", "Bi", "Bi", "Zr", "Zr", "Zr", "Zr", "Bi", "Bi", "Bi", "Bi", "Bi", "Bi", "Bi", "Bi", "Zr", "Zr", "Zr", "Zr", "Bi", "Bi", "Bi", "Bi", "Zr", "Zr", "Zr", "Zr", "Zr", "Zr", "Zr", "Zr", "Bi", "Bi", "Bi", "Bi", "Bi", "Bi", "Bi", "Bi", "Zr", "Zr", "Zr", "Zr"], "cartesian_positions_angstrom": [[-10.371, 4.306, -15.273], [-14.3, 3.077, -15.04], [-6.531, 0.145, -14.967], [-2.847, 1.771, -14.891], [-13.022, 0.323, -14.881], [-9.309, 1.585, -14.778], [-1.5, 4.446, -14.478], [-5.65, 2.864, -14.407], [-11.96, 2.84, -13.199], [-10.965, 0.394, -12.937], [-0.482, 1.583, -12.844], [-7.673, 1.724, -12.678], [-8.41, 4.42, -12.663], [-2.832, 0.246, -12.333], [-5.554, 0.153, -11.918], [-3.219, 2.985, -11.869], [-0.606, 4.233, -11.744], [-5.962, 2.949, -11.616], [-13.372, 5.43, -11.698], [-9.805, 2.215, -11.639], [-13.909, 2.738, -11.357], [-10.813, 4.295, -11.208], [-7.678, 5.334, -9.876], [-1.953, 1.501, -9.787], [-3.72, 5.346, -9.765], [-0.136, -0.002, -9.653], [-5.722, 1.386, -9.619], [-9.543, 1.322, -9.512], [-13.574, 1.397, -9.443], [-11.533, 0.085, -9.378], [-7.642, 4.112, -7.814], [-3.825, 4.09, -7.75], [-1.94, 2.696, -7.735], [-0.063, 4.085, -7.705], [-5.738, 2.728, -7.7], [-9.563, 2.768, -7.681], [-11.539, 4.046, -7.593], [-13.506, 2.756, -7.573], [-13.482, 1.332, -5.722], [-9.582, 1.37, -5.778], [-5.758, 1.355, -5.776], [-1.938, 1.369, -5.784], [-11.525, 0.022, -5.73], [-7.67, -0.015, -5.819], [-3.843, -0.012, -5.793], [-0.031, -0.004, -5.773], [-11.539, 4.08, -3.846], [-7.693, 4.08, -3.846], [-3.846, 4.08, -3.846], [0.0, 4.08, -3.846], [-9.616, 2.72, -3.846], [-5.77, 2.72, -3.846], [-1.923, 2.72, -3.846], [-13.462, 2.72, -3.846], [-9.616, 1.36, -1.923], [-5.77, 1.36, -1.923], [-1.923, 1.36, -1.923], [-13.462, 1.36, -1.923], [-7.693, 0.0, -1.923], [-3.846, 0.0, -1.923], [0.0, 0.0, -1.923], [-11.539, 0.0, -1.923], [-7.693, 4.08, 0.0], [-3.846, 4.08, 0.0], [0.0, 4.08, 0.0], [-11.539, 4.08, 0.0], [-5.77, 2.72, 0.0], [-1.923, 2.72, 0.0], [-13.462, 2.72, 0.0], [-9.616, 2.72, 0.0], [-5.77, 1.36, 1.923], [-1.923, 1.36, 1.923], [-13.462, 1.36, 1.923], [-9.616, 1.36, 1.923], [-3.846, 0.0, 1.923], [0.0, 0.0, 1.923], [-11.539, 0.0, 1.923], [-7.693, 0.0, 1.923], [-3.846, 4.08, 3.846], [0.0, 4.08, 3.846], [-11.539, 4.08, 3.846], [-7.693, 4.08, 3.846], [-1.923, 2.72, 3.846], [-13.462, 2.72, 3.846], [-9.616, 2.72, 3.846], [-5.77, 2.72, 3.846], [-1.894, 1.38, 5.783], [-13.47, 1.369, 5.803], [-9.658, 1.348, 5.797], [-5.759, 1.324, 5.714], [0.008, -0.016, 5.813], [-11.562, -0.029, 5.81], [-7.728, 0.019, 5.716], [-3.81, 0.014, 5.763], [-5.74, 2.806, 7.514], [-7.744, 4.009, 7.538], [-1.905, 2.745, 7.712], [-3.808, 4.116, 7.701], [-13.481, 2.708, 7.763], [-11.564, 4.063, 7.774], [-15.385, 4.12, 7.81], [-9.654, 2.671, 7.772], [-7.703, 0.088, 9.256], [-5.758, 1.421, 9.33], [-1.939, 1.414, 9.641], [-3.814, 0.021, 9.671], [-13.505, 1.284, 9.669], [-11.554, 5.4, 9.729], [-0.079, 5.371, 9.878], [-9.62, 1.346, 9.811], [-9.334, 3.963, 10.839], [-6.904, 2.465, 11.135], [-5.992, 5.068, 11.315], [-13.406, 2.775, 11.507], [-2.342, 2.529, 11.705], [-3.404, 4.943, 12.215], [-11.195, 2.598, 12.448], [-0.291, 4.073, 12.394], [-15.005, 1.288, 12.504], [-12.323, 5.202, 12.48], [-8.665, 1.114, 12.71], [-4.781, 2.23, 12.819], [-7.675, 3.995, 12.968], [-1.804, 1.0, 14.134], [-5.524, 5.012, 14.463], [-13.281, 2.451, 14.447], [-9.757, 3.685, 14.544], [-2.852, 3.68, 14.867], [-10.751, 0.936, 14.944], [-14.451, 5.152, 14.932], [-6.862, 2.258, 15.034], [-0.619, 3.41, 16.848], [-12.219, 4.718, 16.896], [-4.461, 2.036, 16.81], [-8.414, 0.63, 16.889], [-1.787, 0.7, 17.39], [-13.342, 2.025, 17.544], [-5.644, 4.758, 17.504], [-9.528, 3.359, 17.586], [-14.4, 4.712, 19.095], [-10.568, 0.628, 19.107], [-2.841, 3.364, 19.056], [-6.69, 1.999, 19.072], [-0.162, 1.983, 19.862], [-11.701, 3.349, 19.926], [-3.993, 0.633, 19.85], [-7.849, 4.71, 19.892], [-1.696, 0.312, 21.906], [-13.221, 1.682, 21.939], [-5.534, 4.408, 21.925], [-9.35, 3.06, 21.965], [-14.388, 4.427, 21.954], [-10.52, 0.361, 21.97], [-2.866, 3.054, 21.938], [-6.679, 1.71, 21.959], [-0.18, 2.002, 23.929], [-11.676, 3.369, 23.969], [-4.032, 0.624, 23.954], [-7.825, 4.714, 24.037], [-14.401, 4.725, 24.812], [-10.504, 0.657, 24.832], [-2.926, 3.336, 24.813], [-6.677, 2.003, 24.842], [-1.845, 0.643, 26.21], [-13.324, 2.039, 26.249], [-5.646, 4.754, 26.428], [-9.467, 3.402, 26.457], [-0.72, 3.342, 26.982], [-12.132, 4.744, 26.995], [-4.54, 2.021, 27.162], [-8.308, 0.683, 27.065]]}, "structure_relaxed_in_r2scan": {"lattice_angstrom": [[0.0, 5.44, 0.0], [-15.386, 0.0, 0.0], [-4.055, 0.662, 43.954]], "species": ["Bi", "Bi", "Bi", "Bi", "Zr", "Zr", "Zr", "Zr", "Zr", "Si", "Zr", "Si", "Zr", "Si", "Zr", "Zr", "Si", "Si", "Zr", "Si", "Si", "Si", "Si", "Si", "Si", "Si", "Si", "Si", "Si", "Si", "Si", "Si", "Si", "Si", "Si", "Si", "Si", "Si", "Si", "Si", "Si", "Si", "Si", "Si", "Si", "Si", "Si", "Si", "Si", "Si", "Si", "Si", "Si", "Si", "Si", "Si", "Si", "Si", "Si", "Si", "Si", "Si", "Si", "Si", "Si", "Si", "Si", "Si", "Si", "Si", "Si", "Si", "Si", "Si", "Si", "Si", "Si", "Si", "Si", "Si", "Si", "Si", "Si", "Si", "Si", "Si", "Si", "Si", "Si", "Si", "Si", "Si", "Si", "Si", "Si", "Si", "Si", "Si", "Si", "Si", "Si", "Si", "Si", "Si", "Si", "Si", "Si", "Si", "Si", "Si", "Zr", "Si", "Zr", "Si", "Si", "Si", "Si", "Zr", "Si", "Zr", "Zr", "Zr", "Si", "Zr", "Zr", "Zr", "Zr", "Bi", "Bi", "Bi", "Bi", "Zr", "Zr", "Zr", "Zr", "Bi", "Bi", "Bi", "Bi", "Bi", "Bi", "Bi", "Bi", "Zr", "Zr", "Zr", "Zr", "Bi", "Bi", "Bi", "Bi", "Zr", "Zr", "Zr", "Zr", "Zr", "Zr", "Zr", "Zr", "Bi", "Bi", "Bi", "Bi", "Bi", "Bi", "Bi", "Bi", "Zr", "Zr", "Zr", "Zr"], "cartesian_positions_angstrom": [[-10.405, 4.342, -15.226], [-14.302, 3.073, -15.043], [-6.572, 0.166, -14.942], [-2.865, 1.859, -14.845], [-13.092, 0.3, -14.86], [-9.334, 1.602, -14.771], [-1.447, 4.484, -14.507], [-5.674, 2.874, -14.438], [-11.983, 2.814, -13.197], [-11.03, 0.389, -12.941], [-0.442, 1.59, -12.881], [-7.664, 1.696, -12.676], [-8.379, 4.394, -12.639], [-2.759, 0.224, -12.333], [-5.506, 0.11, -11.974], [-3.163, 2.953, -11.833], [-0.632, 4.244, -11.748], [-5.928, 2.905, -11.631], [-13.414, 5.384, -11.716], [-9.839, 2.206, -11.658], [-13.904, 2.718, -11.33], [-10.829, 4.276, -11.223], [-7.684, 5.315, -9.893], [-1.963, 1.532, -9.735], [-3.706, 5.343, -9.784], [-0.169, -0.004, -9.653], [-5.727, 1.35, -9.636], [-9.534, 1.314, -9.52], [-13.582, 1.383, -9.438], [-11.525, 0.072, -9.394], [-7.639, 4.116, -7.825], [-3.829, 4.096, -7.756], [-1.949, 2.698, -7.688], [-0.067, 4.089, -7.702], [-5.74, 2.72, -7.719], [-9.562, 2.767, -7.69], [-11.542, 4.041, -7.605], [-13.51, 2.757, -7.576], [-13.479, 1.336, -5.724], [-9.579, 1.367, -5.785], [-5.76, 1.362, -5.783], [-1.942, 1.359, -5.764], [-11.524, 0.021, -5.74], [-7.665, -0.018, -5.824], [-3.853, -0.013, -5.792], [-0.026, -0.0, -5.77], [-11.539, 4.08, -3.846], [-7.693, 4.08, -3.846], [-3.846, 4.08, -3.846], [0.0, 4.08, -3.846], [-9.616, 2.72, -3.846], [-5.77, 2.72, -3.846], [-1.923, 2.72, -3.846], [-13.462, 2.72, -3.846], [-9.616, 1.36, -1.923], [-5.77, 1.36, -1.923], [-1.923, 1.36, -1.923], [-13.462, 1.36, -1.923], [-7.693, 0.0, -1.923], [-3.846, 0.0, -1.923], [0.0, 0.0, -1.923], [-11.539, 0.0, -1.923], [-7.693, 4.08, 0.0], [-3.846, 4.08, 0.0], [0.0, 4.08, 0.0], [-11.539, 4.08, 0.0], [-5.77, 2.72, 0.0], [-1.923, 2.72, 0.0], [-13.462, 2.72, 0.0], [-9.616, 2.72, 0.0], [-5.77, 1.36, 1.923], [-1.923, 1.36, 1.923], [-13.462, 1.36, 1.923], [-9.616, 1.36, 1.923], [-3.846, 0.0, 1.923], [0.0, 0.0, 1.923], [-11.539, 0.0, 1.923], [-7.693, 0.0, 1.923], [-3.846, 4.08, 3.846], [0.0, 4.08, 3.846], [-11.539, 4.08, 3.846], [-7.693, 4.08, 3.846], [-1.923, 2.72, 3.846], [-13.462, 2.72, 3.846], [-9.616, 2.72, 3.846], [-5.77, 2.72, 3.846], [-1.893, 1.377, 5.783], [-13.465, 1.376, 5.795], [-9.657, 1.346, 5.778], [-5.757, 1.327, 5.726], [0.016, -0.013, 5.808], [-11.563, -0.025, 5.812], [-7.72, 0.014, 5.723], [-3.811, 0.012, 5.773], [-5.736, 2.798, 7.539], [-7.738, 4.022, 7.567], [-1.89, 2.751, 7.705], [-3.804, 4.11, 7.711], [-13.476, 2.715, 7.748], [-11.559, 4.088, 7.795], [-15.376, 4.138, 7.801], [-9.661, 2.678, 7.735], [-7.703, 0.073, 9.322], [-5.748, 1.423, 9.379], [-1.903, 1.394, 9.614], [-3.781, 0.016, 9.674], [-13.492, 1.304, 9.656], [-11.551, 5.385, 9.806], [-0.037, 5.351, 9.874], [-9.628, 1.348, 9.75], [-9.325, 3.858, 10.9], [-6.884, 2.449, 11.18], [-5.963, 5.005, 11.322], [-13.443, 2.766, 11.536], [-2.253, 2.463, 11.706], [-3.338, 4.787, 12.145], [-11.229, 2.465, 12.502], [-0.303, 4.115, 12.408], [-15.09, 1.326, 12.541], [-12.261, 5.086, 12.619], [-8.681, 1.048, 12.683], [-4.715, 2.163, 12.803], [-7.66, 3.993, 13.007], [-1.883, 0.951, 14.17], [-5.488, 4.972, 14.44], [-13.296, 2.435, 14.535], [-9.75, 3.682, 14.571], [-2.853, 3.653, 14.864], [-10.712, 0.956, 14.963], [-14.482, 5.164, 14.939], [-6.858, 2.212, 14.971], [-0.637, 3.405, 16.803], [-12.213, 4.762, 16.85], [-4.481, 2.041, 16.772], [-8.407, 0.65, 16.87], [-1.798, 0.694, 17.41], [-13.332, 2.07, 17.561], [-5.651, 4.767, 17.482], [-9.514, 3.388, 17.584], [-14.413, 4.754, 19.06], [-10.578, 0.668, 19.092], [-2.859, 3.384, 19.02], [-6.699, 2.031, 19.051], [-0.168, 2.025, 19.85], [-11.694, 3.395, 19.909], [-4.006, 0.658, 19.832], [-7.856, 4.751, 19.868], [-1.714, 0.358, 21.89], [-13.232, 1.739, 21.919], [-5.556, 4.46, 21.902], [-9.363, 3.12, 21.942], [-14.406, 4.492, 21.918], [-10.536, 0.432, 21.959], [-2.9, 3.109, 21.898], [-6.71, 1.771, 21.934], [-0.17, 2.003, 23.921], [-11.666, 3.386, 23.957], [-4.041, 0.632, 23.937], [-7.818, 4.737, 24.023], [-14.407, 4.725, 24.778], [-10.511, 0.669, 24.828], [-2.918, 3.345, 24.77], [-6.703, 2.022, 24.835], [-1.836, 0.634, 26.183], [-13.306, 2.028, 26.212], [-5.638, 4.753, 26.384], [-9.468, 3.395, 26.42], [-0.703, 3.321, 26.963], [-12.142, 4.722, 27.005], [-4.526, 2.014, 27.102], [-8.308, 0.675, 27.076]]}}], "notes_on_the_results": {"notes": ["at electron barriers under 0.11 eV the Fermi level is inside r²SCAN's own conduction band, whose electrons may hold the barrier up", "in all of its cells the two crystals have mixed, so the interface isn't abrupt: the barrier there is that of the mixed layer found, and not of the contact's own crystal and face, and the interface energy includes the heat of that reaction, as far as this thin cell and short search let it go", "the search could add or remove atoms at the chemical potentials given, as if from a reservoir, and the interface energy includes what that gained; had the two crystals been their only source, with pure elements left over, the same cells would give 0.62 J/m², or less if those elements reacted in turn"]}, "run_times": ["structure search with the learned potential PET-MAD, 3 runs (168 to 171 atoms): 815 to 1,241 s each on 16 vCPUs (AMD EPYC).", "r²SCAN relaxation in our DFT code, 2 runs (168 to 171 atoms): 132 to 307 s each on 16 vCPUs (AMD EPYC).", "r²SCAN single point in our DFT code (168 atoms): 1,833 s on 16 vCPUs (Intel Xeon).", "r²SCAN single point in our DFT code (171 atoms): 205 s on 16 vCPUs (AMD EPYC)."]}